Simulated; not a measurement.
{"formula": "C14H18F4I2N2S2", "space_group": "P-1", "property": "spin–orbit splittings at the band edges", "method": {"name": "r²SCAN with spin–orbit coupling", "program": "dft", "known_error": "In our tests on 11 semiconductors with no atom heavier than tellurium, r²SCAN's split-off energies were typically 5% under the measured ones (in Carrier and Wei, arXiv:cond-mat/0403409), while its gaps are usually too narrow, and its spin splittings have had only one test against measurement (Sakano et al., arXiv:1205.3005)."}, "notes": ["The bands, and so the gap, were made self-consistent with spin–orbit coupling, with no atom moved.", "The crystal has an inversion, which with time reversal keeps every level twofold, so no band's spins are split.", "Coordinates of k are in the reciprocal axes of the conventional cell.", "The remaining notes are on the crystal's structure and ground state.", "In a crystal of molecules, the gap in r²SCAN+rVV10 was typically 35 to 45% narrower than by G₀W₀ in our tests."], "values": {"r²SCAN_gap_without_the_coupling_eV": 3.34, "r²SCAN_gap_with_the_coupling_eV": 3.35, "valence_top_at": "near k = (0.17, 0.42, −0.58)", "conduction_bottom_at": "Γ", "valence_spin_splitting_meV": 0, "valence_spin_splitting_coefficient_α_eV_Å": 0, "conduction_spin_splitting_meV": 0, "conduction_spin_splitting_coefficient_α_eV_Å": 0}, "structure": {"cell": {"a": 5.131, "b": 6.005, "c": 15.119, "alpha": 100.48, "beta": 95.95, "gamma": 99.8}, "sites": [["C", "2i", 0.0199, 0.0087, 0.3495], ["C", "2i", 0.249, 0.9768, 0.2957], ["C", "2i", 0.2605, 0.4613, 0.3922], ["C", "2i", 0.314, 0.578, 0.943], ["C", "2i", 0.4067, 0.6966, 0.0311], ["C", "2i", 0.4118, 0.3803, 0.9131], ["C", "2i", 0.4647, 0.3856, 0.3334], ["H", "2i", 0.0534, 0.1469, 0.626], ["H", "2i", 0.0979, 0.5078, 0.3511], ["H", "2i", 0.1445, 0.9522, 0.6933], ["H", "2i", 0.1811, 0.8341, 0.2374], ["H", "2i", 0.3525, 0.6108, 0.4454], ["H", "2i", 0.3681, 0.6513, 0.6233], ["H", "2i", 0.4107, 0.933, 0.3392], ["H", "2i", 0.4771, 0.1517, 0.2182], ["H", "2i", 0.4569, 0.4739, 0.6994], ["N", "2i", 0.3429, 0.1848, 0.2614], ["S", "2i", 0.1196, 0.238, 0.4494], ["I", "2i", 0.037, 0.6939, 0.8563], ["F", "2i", 0.3171, 0.887, 0.0653], ["F", "2i", 0.3383, 0.2614, 0.8273]], "relaxed_in": "r²SCAN+rVV10", "starting_structure": "a measured one from the Crystallography Open Database"}, "ground_state": {"method": "r²SCAN+rVV10", "program": "dft", "energy_above_hull_meV_per_atom": 273, "magnetic_order": "none"}, "notes_on_the_results": {"notes": ["Without the coupling, neither edge is a threefold level that lies clear of the other bands, so no split-off energy is given.", "The remaining notes are on the crystal's structure and ground state.", "Its volume ends 5% smaller than in the measured structure from which it began. The calculation leaves out thermal and zero-point expansion."]}, "run_times": {"this_property": ["r²SCAN single point, 2 runs (42 atoms): 7 s (24 k-points) and 25 s (96 k-points) on 16 vCPUs.", "r²SCAN single point with band energies, 2 runs (42 atoms, 24 k-points): 15 s (bands at 30 k-points) and 22 s (bands at 102 k-points) on 16 vCPUs (Intel Xeon).", "r²SCAN+SOC single point with band energies (42 atoms, 24 k-points, with a search for the band edges over many further k-points): 42 s on 16 vCPUs (Intel Xeon).", "Together these used 30 vCPU-minutes."]}}